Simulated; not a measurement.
{"material": "amorphous SiO₂/largely crystalline HfO₂ with an oxide layer of 50% Ce and 50% Mg", "family": "dipole layers between amorphous silica and largely crystalline hafnia", "design": {"dopant": "Ce", "codopant": "Mg", "share": 50}, "added_cations_1e14_per_cm2": {"Ce": 3.63, "Mg": 3.63}, "method": "Learned potentials made this structure. NEP89 quenched the two films, and PET-MAD relaxed them, and then, with every mass set to 25 u, melted the middle of the stack at 5000 K, held it at 3200 K for 4.5 ps, cooled it to 1400 K in 9 ps and then to 100 K, and relaxed it. r²SCAN at 500 eV (PAW, Γ point, dipole correction) then relaxed it for up to 12 steps, towards 0.12 eV/Å. Atoms tagged 0 stayed where the potentials put them, and those tagged 2 moved as one body. The undoped stacks' and crystalline oxides' values were calculated beforehand in the DFT code, with the same PAW files. A threshold shift is the vacuum step of a blank, which is the same stack with a layer of HfO₂, less this stack's.", "check_against_measurements": "This method missed its check: for six elements, differences between mean shifts were 0.32 V off, where 0.25 was allowed and predicting no change gives 0.44. That supports a large change's direction, and not its size. The other quantities are unchecked. No measured shift was compared for Ce.", "limits": "There is no silicon channel, gate metal or fixed charge, and the layer was put at the interface by hand. The potentials have no explicit long-range electrostatics. PET-MAD's energies favour large dipoles more than r²SCAN's do, so it probably exaggerates differences between layers. The slab's free faces can set its gap. The melt's height is fixed by an assumed volume for each oxide, which the added thickness mostly repeats.", "note": "This is one small glass. Its step scatters from glass to glass by 0.6 to 1.2 V, depending on the layer, so only the mean of many is a prediction. A state's shares are as the DFT code divides it among the atoms, and another division would give other shares.", "zero_of_the_shifts": "The blank only adds HfO₂ to HfO₂, which should shift nothing, yet its vacuum step lies 0.26 ± 0.05 V from that of the stack with no layer, for an unknown cause. So the zero of these shifts is unsure by about that much, and those from the blank were mostly more negative than the measured ones.", "threshold_shift_of_all_cells_V": {"mean": -0.422, "standard_error": 0.064, "cells": 125, "mean_from_the_stack_with_no_layer": -0.147}, "r2SCAN": {"vacuum_step_hafnia_less_silica_eV": -2.053, "slab_gap_eV": 1.374, "highest_filled_state_shares": {"Si": 0.03, "O": 0.95, "Hf": 0.01, "Mg": 0.01, "Ce": 0.01}, "lowest_empty_state_shares": {"Si": 0.0, "O": 0.04, "Hf": 0.0, "Mg": 0.0, "Ce": 0.95}, "threshold_shift_V": 0.661, "largest_force_left_eV_per_angstrom": 0.112, "dopants": {"Ce": {"effective_coordination_number": 4.42, "oxygen_bond_angstrom": 2.221, "share_of_its_oxygens_on_Si": 0.19, "share_of_its_oxygens_on_Hf": 0.69}, "Mg": {"effective_coordination_number": 4.3, "oxygen_bond_angstrom": 2.03, "share_of_its_oxygens_on_Si": 0.41, "share_of_its_oxygens_on_Hf": 0.59}}, "Si_O_Si_bridges": 45, "oxygens_on_one_Si": 7, "O_O_bonds": 0}, "structure_from_the_learned_potentials": {"cell_angstrom": [10.5, 10.5, 29.0], "elements": "Si O O O O O O O O O Si Si O Si O O O O O Si O O Si Si Si O O Si O O O O O Si Si Si Si O O O Si O Si O O Si O Si O O O O O O O Si Si O O Si O Si Si O O Si O O O O O Si Hf Hf O Hf Hf O O O Hf O Hf O O O O O O O O O O O Hf Hf O O O O O O O O O O O Hf O O O Hf O Hf Hf O Hf O O Hf O Hf Hf O O Hf O O Hf O O Hf Hf O Hf O O O Hf O Hf O O Hf Mg Mg O Ce O O O O O Mg O O O Ce Mg O Ce O O Ce", "tags": "01001000000011111010000110011010001111010101011010101011001001100001111011121212221222222221112211222112122112121211121212221112211121211112122111111111111111111111", "positions_angstrom": [[1.001, 0.464, 6.391], [0.756, 9.07, 10.137], [0.733, 9.462, 5.764], [10.414, 1.648, 6.05], [2.807, 8.389, 11.857], [9.079, 9.995, 8.728], [3.467, 5.588, 7.603], [7.79, 6.24, 5.403], [2.524, 7.428, 5.778], [0.857, 7.606, 7.716], [3.625, 1.691, 6.855], [9.263, 5.832, 5.986], [1.491, 1.671, 12.931], [4.244, 7.938, 10.718], [5.091, 3.372, 14.047], [6.569, 4.52, 12.22], [0.329, 7.378, 12.196], [1.061, 4.887, 7.953], [5.752, 1.69, 16.897], [0.24, 6.236, 8.346], [2.949, 3.075, 7.341], [9.174, 3.035, 8.083], [0.988, 7.881, 6.114], [7.786, 5.278, 11.465], [2.927, 5.001, 11.069], [4.939, 6.402, 5.455], [7.831, 2.153, 6.025], [0.203, 0.874, 12.296], [0.063, 6.246, 9.934], [4.55, 7.909, 7.535], [2.447, 0.848, 10.462], [6.599, 3.22, 8.083], [0.977, 0.293, 7.997], [2.572, 4.368, 8.216], [6.413, 1.201, 10.276], [0.085, 10.373, 9.37], [0.138, 5.909, 11.516], [7.497, 9.129, 10.607], [10.41, 6.859, 5.393], [7.562, 6.846, 11.71], [3.802, 6.824, 6.57], [6.628, 0.73, 11.822], [9.294, 2.764, 6.459], [7.911, 4.776, 9.906], [5.089, 1.95, 6.187], [6.933, 8.318, 11.894], [2.77, 4.062, 9.762], [7.906, 3.385, 9.06], [3.918, 4.027, 11.936], [3.947, 0.714, 8.088], [4.624, 6.016, 13.503], [9.305, 6.053, 7.61], [10.32, 0.878, 10.686], [6.349, 5.993, 7.565], [7.618, 2.274, 10.19], [5.105, 4.603, 13.0], [7.565, 9.588, 9.059], [6.233, 4.165, 5.628], [1.483, 5.052, 11.816], [6.339, 5.727, 5.958], [6.504, 0.295, 8.833], [3.718, 0.4, 9.644], [1.224, 8.65, 11.639], [2.498, 0.951, 5.943], [7.126, 8.416, 8.04], [6.422, 2.822, 6.496], [9.533, 4.225, 5.733], [9.335, 5.088, 12.032], [5.543, 7.272, 9.824], [3.463, 6.441, 10.657], [4.08, 9.329, 9.864], [5.906, 7.376, 8.27], [1.924, 2.829, 19.551], [8.923, 2.762, 19.346], [5.565, 6.631, 18.295], [8.862, 6.97, 23.178], [5.202, 8.325, 19.436], [1.858, 8.225, 21.594], [5.368, 9.692, 17.92], [1.862, 0.25, 21.788], [3.611, 9.637, 22.077], [5.361, 8.225, 21.596], [7.109, 5.298, 18.127], [0.114, 5.821, 23.602], [3.611, 3.014, 23.549], [8.861, 5.498, 21.792], [0.111, 8.26, 23.55], [5.359, 2.974, 21.592], [7.107, 3.013, 23.548], [7.11, 8.263, 23.553], [3.612, 0.574, 23.602], [0.207, 0.282, 15.807], [3.616, 4.183, 19.975], [7.103, 9.041, 19.945], [3.611, 4.386, 22.077], [0.111, 9.635, 22.08], [0.703, 9.797, 12.722], [1.946, 4.06, 18.004], [0.112, 3.012, 23.547], [7.11, 0.573, 23.607], [1.862, 2.975, 21.592], [8.489, 6.711, 18.333], [0.094, 4.072, 19.934], [3.612, 5.823, 23.605], [3.588, 9.46, 19.985], [8.86, 8.225, 21.596], [5.363, 0.249, 21.788], [0.074, 0.073, 17.87], [3.567, 6.982, 19.655], [5.36, 5.5, 21.789], [3.119, 9.102, 14.739], [7.111, 9.636, 22.082], [0.394, 3.6, 15.761], [1.863, 6.97, 23.176], [5.374, 2.622, 19.525], [7.066, 1.531, 19.352], [7.075, 0.296, 17.556], [8.86, 0.249, 21.793], [3.827, 4.568, 16.3], [5.362, 1.72, 23.176], [8.898, 4.115, 17.894], [8.861, 1.721, 23.177], [5.36, 6.97, 23.178], [7.109, 5.824, 23.602], [4.11, 0.895, 13.428], [5.573, 3.532, 15.994], [5.383, 4.011, 18.14], [0.112, 0.573, 23.603], [1.862, 1.722, 23.176], [7.616, 10.462, 15.606], [1.881, 9.652, 17.932], [1.933, 8.174, 19.374], [7.11, 4.386, 22.077], [3.603, 1.701, 19.105], [0.112, 4.386, 22.077], [7.421, 9.002, 13.277], [7.207, 4.114, 19.924], [8.864, 9.49, 17.895], [8.972, 8.246, 19.497], [1.864, 5.5, 21.786], [2.485, 0.371, 14.496], [3.607, 8.264, 23.548], [8.86, 2.975, 21.594], [3.679, 5.432, 18.254], [3.618, 0.266, 17.672], [2.3, 3.349, 16.158], [0.102, 9.493, 19.891], [9.386, 2.307, 15.361], [4.814, 1.512, 10.336], [7.373, 2.548, 14.821], [5.266, 8.287, 12.033], [0.346, 1.634, 19.154], [9.827, 7.67, 15.644], [3.916, 7.808, 13.559], [6.919, 4.906, 16.228], [9.438, 1.064, 13.305], [2.874, 1.431, 16.119], [0.127, 5.571, 17.912], [3.281, 1.944, 11.881], [0.204, 7.0, 19.538], [9.331, 9.15, 14.638], [2.018, 6.659, 17.758], [8.905, 1.539, 17.567], [6.329, 0.842, 13.85]]}, "structure_after_r2SCAN": {"cell_angstrom": [10.5, 10.5, 29.0], "elements": "Si O O O O O O O O O Si Si O Si O O O O O Si O O Si Si Si O O Si O O O O O Si Si Si Si O O O Si O Si O O Si O Si O O O O O O O Si Si O O Si O Si Si O O Si O O O O O Si Hf Hf O Hf Hf O O O Hf O Hf O O O O O O O O O O O Hf Hf O O O O O O O O O O O Hf O O O Hf O Hf Hf O Hf O O Hf O Hf Hf O O Hf O O Hf O O Hf Hf O Hf O O O Hf O Hf O O Hf Mg Mg O Ce O O O O O Mg O O O Ce Mg O Ce O O Ce", "tags": "01001000000011111010000110011010001111010101011010101011001001100001111011121212221222222221112211222112122112121211121212221112211121211112122111111111111111111111", "positions_angstrom": [[1.001, 0.464, 6.391], [0.764, 9.07, 10.112], [0.733, 9.462, 5.764], [10.414, 1.648, 6.05], [2.84, 8.405, 11.837], [9.079, 9.995, 8.728], [3.467, 5.588, 7.603], [7.79, 6.24, 5.403], [2.524, 7.428, 5.778], [0.857, 7.606, 7.716], [3.625, 1.691, 6.855], [9.263, 5.832, 5.986], [1.62, 1.717, 12.847], [4.284, 7.953, 10.708], [5.152, 3.279, 13.85], [6.651, 4.469, 12.143], [0.358, 7.414, 12.192], [1.061, 4.887, 7.953], [6.081, 1.809, 16.935], [0.24, 6.236, 8.346], [2.949, 3.075, 7.341], [9.174, 3.035, 8.083], [0.988, 7.881, 6.114], [7.858, 5.264, 11.427], [2.949, 5.036, 11.036], [4.939, 6.402, 5.455], [7.831, 2.153, 6.025], [0.322, 0.943, 12.199], [0.091, 6.257, 9.94], [4.55, 7.909, 7.535], [2.487, 0.824, 10.474], [6.599, 3.22, 8.083], [0.977, 0.293, 7.997], [2.572, 4.368, 8.216], [6.421, 1.215, 10.236], [0.087, 10.366, 9.339], [0.188, 5.936, 11.52], [7.562, 9.073, 10.58], [10.41, 6.859, 5.393], [7.605, 6.815, 11.705], [3.802, 6.824, 6.57], [6.667, 0.628, 11.728], [9.294, 2.764, 6.459], [7.977, 4.786, 9.873], [5.089, 1.95, 6.187], [6.995, 8.288, 11.867], [2.74, 4.068, 9.763], [7.906, 3.385, 9.06], [3.967, 4.044, 11.84], [3.947, 0.714, 8.088], [4.725, 5.996, 13.37], [9.305, 6.053, 7.61], [10.379, 0.918, 10.614], [6.349, 5.993, 7.565], [7.619, 2.291, 10.2], [5.177, 4.571, 12.874], [7.565, 9.588, 9.059], [6.233, 4.165, 5.628], [1.541, 5.102, 11.85], [6.339, 5.727, 5.958], [6.504, 0.295, 8.833], [3.746, 0.397, 9.638], [1.255, 8.675, 11.608], [2.498, 0.951, 5.943], [7.126, 8.416, 8.04], [6.422, 2.822, 6.496], [9.533, 4.225, 5.733], [9.396, 5.085, 12.033], [5.572, 7.262, 9.831], [3.461, 6.474, 10.6], [4.147, 9.342, 9.858], [5.906, 7.376, 8.27], [2.315, 3.069, 19.01], [9.355, 2.966, 18.853], [5.962, 6.776, 17.724], [9.278, 7.152, 22.626], [5.588, 8.42, 18.899], [2.274, 8.406, 21.041], [5.702, 9.766, 17.415], [2.277, 0.432, 21.236], [4.027, 9.818, 21.525], [5.776, 8.406, 21.043], [7.502, 5.423, 17.576], [0.53, 6.002, 23.049], [4.027, 3.195, 22.996], [9.277, 5.68, 21.24], [0.527, 8.442, 22.998], [5.775, 3.156, 21.04], [7.523, 3.194, 22.996], [7.526, 8.444, 23.001], [4.028, 0.755, 23.05], [0.511, 0.31, 15.386], [3.966, 4.391, 19.426], [7.532, 9.316, 19.27], [4.027, 4.567, 21.525], [0.527, 9.817, 21.528], [0.753, 9.855, 12.664], [2.273, 4.265, 17.434], [0.527, 3.194, 22.994], [7.526, 0.755, 23.054], [2.277, 3.157, 21.04], [8.835, 6.844, 17.832], [0.484, 4.258, 19.41], [4.028, 6.004, 23.052], [3.997, 9.614, 19.421], [9.276, 8.406, 21.043], [5.779, 0.431, 21.236], [0.499, 0.244, 17.448], [3.965, 7.132, 19.134], [5.776, 5.681, 21.236], [3.311, 9.126, 14.679], [7.526, 9.817, 21.53], [0.69, 3.802, 15.25], [2.278, 7.152, 22.623], [5.796, 2.716, 18.965], [7.549, 1.666, 19.078], [7.486, 0.293, 17.447], [9.276, 0.43, 21.24], [4.198, 4.654, 15.86], [5.777, 1.902, 22.623], [9.314, 4.246, 17.3], [9.277, 1.902, 22.625], [5.776, 7.152, 22.626], [7.525, 6.005, 23.05], [4.213, 0.835, 13.289], [5.927, 3.505, 15.686], [5.769, 4.216, 17.693], [0.527, 0.755, 23.05], [2.278, 1.904, 22.623], [7.782, 10.348, 15.446], [2.259, 9.786, 17.443], [2.334, 8.289, 18.827], [7.525, 4.568, 21.525], [3.962, 1.868, 18.749], [0.528, 4.568, 21.524], [7.548, 8.973, 13.234], [7.659, 4.304, 19.364], [9.36, 9.533, 17.321], [9.421, 8.334, 18.969], [2.28, 5.682, 21.233], [2.553, 0.341, 14.39], [4.023, 8.445, 22.995], [9.276, 3.156, 21.041], [4.055, 5.584, 17.706], [3.984, 0.378, 17.409], [2.633, 3.475, 15.615], [0.491, 9.66, 19.364], [9.549, 2.585, 15.02], [4.835, 1.547, 10.31], [7.437, 2.361, 14.636], [5.329, 8.309, 12.026], [0.76, 1.83, 18.653], [10.246, 7.472, 15.47], [3.978, 7.765, 13.511], [7.306, 4.883, 15.689], [9.556, 1.283, 13.155], [3.087, 1.535, 15.888], [0.505, 5.785, 17.149], [3.383, 1.975, 11.808], [0.605, 7.153, 18.925], [9.458, 9.092, 14.707], [2.433, 6.853, 17.187], [9.243, 1.622, 17.156], [6.348, 0.606, 13.739]]}, "run_times": ["melt and quench of 2 cells with the learned potential PET-MAD, 64 runs (164 atoms): 2,116 to 5,305 s each on 4 vCPUs (AMD EPYC, Intel Xeon).", "r²SCAN relaxation, 128 runs (164 atoms): 418 to 20,547 s each on 16 vCPUs (AMD EPYC, Intel Xeon).", "HSE06 single point, 4 runs (164 atoms): 503 to 865 s each on 16 vCPUs (AMD EPYC, Intel Xeon)."]}